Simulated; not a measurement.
{"title": "Infrared bands before and after a step. Cl* + H* → HCl(g), at the two atoms of one dimer (Si–Cl and C–H) on Si(001)-2×1", "sort": "recombinative desorption", "process": "epitaxy on Si from the vapour, or its doping, pretreatment or contamination", "equation": "Cl* + H* → HCl(g)", "surface": "Si(001)-2×1: rows of dimers, eight to a cell. It is clean but for the reacting site. The site is the two atoms of one dimer (Si and C), of which the first bears Cl and the second H. In the equation, * marks a group on the surface.", "series": [{"series": "recombinative desorption, as the site's atoms change (reaction: Cl* + H* → HCl(g); crystal: Si; face: (001)-2×1; cover of the other sites: none; site: the two atoms of one dimer)", "what_changes": "the site's atoms", "here": "at the two atoms of one dimer (Si–Cl and C–H)"}, {"series": "recombinative desorption, as the reaction changes (crystal: Si; face: (001)-2×1; cover of the other sites: none; site: the two atoms of one dimer; site's atoms: Si and C)", "what_changes": "the reaction", "here": "Cl* + H* → HCl(g), at the two atoms of one dimer (Si–Cl and C–H)"}, {"series": "recombinative desorption, as the cover of the other sites changes (reaction: Cl* + H* → HCl(g); crystal: Si; face: (001)-2×1; at the two atoms of one dimer (Si–Cl and C–H))", "what_changes": "the cover of the other sites", "here": "none"}, {"series": "recombinative desorption, as the site changes (reaction: Cl* + H* → HCl(g); crystal: Si; face: (001)-2×1; cover of the other sites: none; site's atoms: Si and C)", "what_changes": "the site", "here": "at the two atoms of one dimer (Si–Cl and C–H)"}], "method": {"structures": "The slab has 7 atomic layers, and was built at the bulk's r²SCAN+rVV10 lattice constants. Its lowest two layers are held, as is the underside's ending of H. The top's reconstruction and cover were chosen, and weren't tested against others. A learned potential (or in a few steps a rule) proposed the step's product, and r²SCAN+rVV10 in our DFT code relaxed it and the surface before the step. Lower forms may exist. The periodic cell is 15.37 by 15.37 Å at 90°, with about 10 Å of vacuum along z. For this record each method relaxed all but the 64 held atoms again, in that same cell, by our quasi-Newton optimiser on VASP's forces, to 0.015 eV/Å unless a doubt says otherwise.", "dft": "Plane-wave PAW DFT in VASP 6.6.1, with a cutoff of 520 eV, the single k-point (0.25, 0.25), Gaussian smearing of 0.02 eV, a dipole correction, and no spin unless a note says so. A value is r²SCAN+rVV10's unless it names another method.", "vibrations": "Each method's force constants are from central differences of its forces, at ±0.03 Å, or ±0.015 Å for an H on C, N, O, F or another H. Only the atoms whose positions are listed move: the added and the reacting groups, some other groups whose bond to H the step stretches, shortens or turns, and some of the atoms that hold them. The others are held in place, and atoms that a translation of the slab relates share their constants.", "bands": "A band gathers nearby modes with one assignment, and gives their summed intensity and their mean wavenumber, weighted by the intensities of r²SCAN+rVV10's modes. Another method's modes, and those with every moving H replaced by D, are matched by overlap, and left out where that is poor. Modes under 300 cm⁻¹ aren't given, nor the slab's own, nor most that are dark because like groups move out of phase. A band's coupling is the kinetic energy that the held neighbours would have as free masses, as a share of its own. It's stated from 4%, where the band is less sure, and the band is left out from 8%, or from 30% for a ligand's own motion. Some that are given still lie among the slab's own phonons, and would mix with them.", "assignments": "Our code makes the assignments, by each bond's share of the potential energy and the bends' kinetic energies. Shares are rough for bends, and for bonds in a ring or a bridge, so a name with a share under half is unsure too. “On” lists a group's bonded neighbours, and a dash says nothing of a bond's order. Symmetric and antisymmetric compare a bridge's bonds to like atoms, and otherwise the like bonds of the atom that is named first. A force constant is the Cartesian one between the bond's two atoms, along the bond, and not a valence one.", "intensities": "An intensity is the usual double-harmonic one, per mole of cells, for only the named directions of the field. The normal one is from the slope of the whole cell's dipole, so it includes the slab's screening, and is that for a field in the vacuum. That slope is found from the forces in fields of ±0.1 V/Å. The in-plane one sums both directions, from PBEsol's Born charges by perturbation theory, with no dipole correction. These are rough on so few k-points, and what their sum misses zero by is taken off the slab's own heavy atoms. ", "anharmonicity": "“With anharmonicity” is an estimate for stretches of H, which takes each bond as a Morse oscillator whose exponent is from DFT's forces at ±0.06 Å, with one exponent for all of a carbon's H. It's rough for hydrogen-bonded groups."}, "known_errors": ["Against 31 measured bands of groups on semiconductors, r²SCAN+rVV10's wavenumbers (with anharmonicity for stretches of H, and otherwise harmonic) are a median 0.6% off, or 12 cm⁻¹, with 12 too high. 30 are within 6%, and the worst is 7% off. Of 23 differences of 20 cm⁻¹ or more between like bands, 23 have the right sign, and their median error is 30%. That passed our marks, which were a median of 2.5%, nine in ten within 6%, four signs in five, and differences to 50%.", "Intensities weren't checked on surfaces. In 21 measured bands of 8 small gases, r²SCAN+rVV10's are a median 18% off, and lie between 0.7 and 1.6 times the measured ones, which are themselves unsure by 10 to 20%.", "On 10 structures, letting one more shell of atoms move moved the bands above 1200 cm⁻¹ by a median of under 0.1% (at most 0.9%), and moved or split the lower ones by a median 0.7% (at most 7.4%). The former's intensities of over 10 km/mol changed by a median of under 1% (at most 87%).", "On 10 structures, a cutoff of 800 eV with finer grids (or on a metal a finer k-mesh and semicore shells) moved the bands above 1200 cm⁻¹ by a median 0.4% (at most 0.9%), and moved or split the lower ones by a median 0.2% (at most 2.1%). The former's intensities of over 10 km/mol changed by a median 3% (at most 25%).", "Wavenumbers are unscaled, and are for this one structure at rest, with its periodic images moving in phase. Overtones, Fermi resonances, line widths, temperature, other conformers and sites, and coupling to groups that are held are all left out."], "before_the_step": {"moving_atoms": "SiCHCl", "modes_given": "4 of 12", "bands": [{"assignment": "C–H stretch of CH on three Si", "at": "C12", "modes": 1, "harmonic_per_cm": {"r²SCAN+rVV10": 2998, "rev-vdW-DF2": 2912, "PBEsol": 2937}, "with_anharmonicity_per_cm": 2865, "harmonic_with_D_per_cm": 2200, "normal_intensity_km_per_mol": {"r²SCAN+rVV10": 0.1, "rev-vdW-DF2": 0.0, "PBEsol": 0.2}, "in_plane_intensity_km_per_mol": {"PBEsol": 3.9}, "bond_Å": {"r²SCAN+rVV10": 1.101, "rev-vdW-DF2": 1.11, "PBEsol": 1.111}, "force_constant_eV_per_Å2": 29.4}, {"assignment": "bend of CH on three Si", "at": "C12", "modes": 2, "harmonic_per_cm": {"r²SCAN+rVV10": 960, "rev-vdW-DF2": 936, "PBEsol": 912}, "range_per_cm": [959, 964], "harmonic_with_D_per_cm": 737, "normal_intensity_km_per_mol": {"r²SCAN+rVV10": 4.3, "rev-vdW-DF2": 3.9, "PBEsol": 4.5}, "in_plane_intensity_km_per_mol": {"PBEsol": 150}}, {"assignment": "Si–Cl stretch of Cl on Si", "at": "Cl146", "share_percent": 72, "modes": 1, "harmonic_per_cm": {"r²SCAN+rVV10": 533, "rev-vdW-DF2": 510, "PBEsol": 519}, "harmonic_with_D_per_cm": 528, "normal_intensity_km_per_mol": {"r²SCAN+rVV10": 33, "rev-vdW-DF2": 29, "PBEsol": 31}, "in_plane_intensity_km_per_mol": {"PBEsol": 4.7}, "bond_Å": {"r²SCAN+rVV10": 2.072, "rev-vdW-DF2": 2.093, "PBEsol": 2.08}, "force_constant_eV_per_Å2": 13.5}], "strongest_left_out_for_their_coupling": ["antisymmetric Si–C stretch of CH on three Si", "symmetric Si–C stretch of CH on three Si"], "agreement": "rev-vdW-DF2's wavenumbers lie a mean 3.2% below r²SCAN+rVV10's. PBEsol's wavenumbers lie a mean 3.2% below r²SCAN+rVV10's.", "positions_Å": "Si11 8.86 7.69 13.55; C12 10.80 7.69 13.33; H145 11.18 7.69 14.37; Cl146 8.48 7.69 15.59"}, "difference_spectrum": {"about": "r²SCAN+rVV10's harmonic spectrum of the moving groups alone, after the step less before, for a field along the normal, with Gaussian lines 20 cm⁻¹ wide at half height. These are its largest peaks above 1030 cm⁻¹ that come from the bands given, each as the km/mol of one line of the same height. A band that only shifts makes a loss beside a gain, though one of the two can be too low or too weak to be listed. Gases aren't included. Nor are any groups that were held, whose intensities can change by as much or more, as an adsorbate screens or turns them.", "peaks": "none over 1 km/mol"}, "notes": ["No bands were calculated after the step, where the reacting site has only bare atoms."], "run_times": ["r²SCAN+rVV10 relaxation in VASP, after a rough warm-up in PBEsol (146 atoms): 687 s on 32 vCPUs (AMD EPYC).", "r²SCAN+rVV10 force constants and dipole derivatives by finite differences in VASP, after a rough warm-up in PBEsol (146 atoms): 7,003 s on 32 vCPUs (AMD EPYC).", "r²SCAN+rVV10 forces in two fields along the normal in VASP, after a rough warm-up in PBEsol (146 atoms): 782 s on 32 vCPUs (AMD EPYC).", "rev-vdW-DF2 relaxation in VASP, after a rough warm-up in PBEsol (146 atoms): 1,243 s on 16 vCPUs (AMD EPYC).", "rev-vdW-DF2 force constants and dipole derivatives by finite differences in VASP, after a rough warm-up in PBEsol (146 atoms): 7,871 s on 16 vCPUs (AMD EPYC).", "rev-vdW-DF2 forces in two fields along the normal in VASP, after a rough warm-up in PBEsol (146 atoms): 1,158 s on 16 vCPUs (AMD EPYC).", "PBEsol relaxation in VASP, after a rough warm-up in PBEsol (146 atoms): 854 s on 16 vCPUs (AMD EPYC).", "PBEsol force constants and dipole derivatives by finite differences in VASP, after a rough warm-up in PBEsol (146 atoms): 3,600 s on 16 vCPUs (AMD EPYC).", "PBEsol Born charges by perturbation theory in VASP, after a rough warm-up in PBEsol (146 atoms): 1,918 s on 16 vCPUs (AMD EPYC).", "PBEsol forces in two fields along the normal in VASP, after a rough warm-up in PBEsol (146 atoms): 741 s on 16 vCPUs (AMD EPYC)."]}